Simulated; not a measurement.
{"formula": "Y3P2Te", "space_group": "P-3m1", "property": "orbital make-up of the electronic states", "method": {"name": "r²SCAN, with Löwdin's projections of the states", "program": "our DFT code", "known_error": "In our tests on 61 crystals, our DFT code and VASP agreed within 0.05 eV on a centre and 1 point on a share nine times in ten, but another choice of orbitals often changes a share by 10 to 60% of itself, and typically moves a centre by 0.1 eV, or by 0.3 for an early metal's d and 0.7 for a metal's p."}, "notes": ["Our DFT code projects the states on free atoms' orbitals, made orthogonal by Löwdin's method, and our own script averages over energy, so counts and shares are approximate.", "A shell's centre is the mean energy of the middle 80% of its filled states, over all its element's atoms, and its marks are the means around their 10% and 90% points. Its count includes its share of the bonds, so a formally empty shell has one too.", "Energies are from the Fermi level, and states are counted down to −17 eV. A shell may have gaps between its marks, so its centre is a mean and needn't be a level. Weight in a distant band can pull a mark far out, and the centre too.", "Densities of states are of both spins, and are converged to about 5%, except beside narrow peaks and in dips. Those at the Fermi level are averaged over about 0.1 eV, so beside a steep edge they take in its tail.", "The rest of the states lies in shells that aren't named, such as most elements' outer s, or in no orbital, as between the atoms. Most metals' empty p shells aren't projected on, so their neighbours' counts and shares take in part of that weight.", "The d shell of Y is wide enough to take in part of the neighbours' states, so its weight in the filled states and at the Fermi level can be too high.", "These states are calculated without spin–orbit coupling, which would split Te 5p."], "caution": "The crystal's structure or ground state is in some doubt; see the notes after the results.", "structure": {"cell": {"a": 4.094, "c": 10.291}, "sites": [["Y", "1a", 0, 0, 0], ["Y", "2d", "1/3", "2/3", 0.2987], ["P", "2d", "1/3", "2/3", 0.8419], ["Te", "1b", 0, 0, 0.5]], "relaxed_in": "r²SCAN", "starting_structure": "a calculated one from the Open Quantum Materials Database"}, "values": {"filled_shells": {"Y 4d": {"electrons_per_atom": 2.0, "centre_eV": null, "lower_mark_eV": null, "upper_mark_eV": -0.9}, "P 3p": {"electrons_per_atom": 4.0, "centre_eV": -3.19, "lower_mark_eV": -4.5, "upper_mark_eV": -2.4}, "Te 5s": {"electrons_per_atom": 1.6, "centre_eV": -12.32, "lower_mark_eV": -12.7, "upper_mark_eV": -11.6}, "Te 5p": {"electrons_per_atom": 4.6, "centre_eV": -3.91, "lower_mark_eV": -5.2, "upper_mark_eV": -2.4}}, "states_at_the_fermi_level_per_eV_per_atom": 0.22, "mean_states_per_eV_per_atom_in_ranges_from_the_fermi_level": {"−1.5 to 0 eV": 0.12, "−0.3 to 0 eV": 0.21, "0 to 0.3 eV": 0.26, "0 to 1.5 eV": 0.48}, "shares_at_the_fermi_level_percent": {"Y 4d": 84, "P 3p": 6, "Te 5p": 4, "the rest": 5}, "states_at_the_fermi_level_per_eV_per_atom_of_its_element": {"Y 4d": 0.37, "P 3p": 0.042, "Te 5s": 0.003, "Te 5p": 0.052}}, "ground_state": {"method": "r²SCAN", "program": "our DFT code", "energy_above_hull_meV_per_atom": 11, "magnetic_order": "none"}, "notes_on_the_results": {"notes": ["Part of Y 4d lies far down, among the s bands, which pull its lower mark down to −9.3 eV, and can pull its centre too, which comes out at −3.58 eV, so neither is given as a value.", "Within 1.5 eV of the Fermi level the density of states, per eV and atom and averaged over about 0.1 eV, is highest (0.94) at +1.45 eV. Within 1.5 eV of the Fermi level it is lowest (0.011) at −1.20 eV.", "The remaining notes are on the crystal's structure and ground state.", "The crystal lies 11 meV per atom above another structure of this formula, one built by analogy with a form of Sc₃P₂Te, in space group P6_3/mmc."]}, "run_times": {"this_property": ["Our DFT code, r²SCAN single point with density of states (6 atoms, 400 k-points, 2,527-point k-mesh for the density of states): 12 s on 16 vCPUs (AMD EPYC)."]}}